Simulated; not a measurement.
{"formula": "KCuHfSe2S", "space_group": "Cmcm", "property": "lattice thermal conductivity", "of": {"temperature_K": 600}, "method": {"name": "the phonons' Boltzmann equation with three-phonon, four-phonon and isotope scattering, and wave-like tunnelling between branches, on forces from r²SCAN", "program": "The DFT code, phono3py 4.13 and FourPhonon 1.3, with our own scripts for the force constants", "known_error": "In our tests near 300 K, some in PBEsol, crystals that were too anharmonic for this method or had imaginary modes came out at 0.3 to 4 times the measured value."}, "notes": ["The crystal is taken as perfectly ordered, and any mixing of its elements on one kind of site, as in a solid solution, would usually lower the conductivity, and greatly if their masses differ widely.", "Wavevectors q are in the reciprocal axes of the conventional cell. After ≡ comes the shortest equivalent one.", "The values leave out spin–orbit coupling.", "The remaining notes are on the crystal's structure and ground state.", "r²SCAN puts Cu's and Ag's filled d levels too high, so such a compound's gap is typically 0.6 to 1.1 eV too narrow, and can close."], "caution": "Some of these results are doubtful; see the notes after them.", "structure": {"cell": {"a": 3.83, "b": 14.462, "c": 9.894}, "sites": [["K", "4c", 0, 0.2625, 0.25], ["Cu", "4c", 0, 0.5337, 0.25], ["Hf", "4a", 0, 0, 0], ["Se", "8f", 0, 0.3735, 0.5486], ["S", "4c", 0, 0.9434, 0.25]], "relaxed_in": "r²SCAN", "starting_structure": "a calculated one from the Open Quantum Materials Database"}, "values": {"conductivity_W_per_m_K": null}, "ground_state": {"method": "r²SCAN", "program": "dft", "energy_above_hull_meV_per_atom": 0, "magnetic_order": "none"}, "notes_on_the_results": {"notes": ["The conductivity isn't settled, since at 600 K the calculated widths of its phonons are on average 8.6% of their frequencies, and we trust this perturbation theory only up to 8%. The fitted force constants give no imaginary phonon.", "The solution itself came to 1.14 W/(m K), as a mean over directions. That and the figures below may be far off, and count as no values. In our tests, crystals that were too anharmonic mostly came out at 0.4 to 0.9 times their measured conductivities, but CuI at 4 times. The force constants were fitted to the forces in 118 randomly displaced supercells, with Born charges found by perturbation theory with r²SCAN.", "By direction, the solution came to 1.57 W/(m K) along a, 0.37 along b and 1.48 along c.", "The heat capacity is 1.79 MJ/(m³ K). In displacements as large as classical thermal motion's, the cubic forces are 30% of the harmonic ones. The strongest bonds set that figure, which says little of a loosely held atom. Over all the modes, most of which carry little heat, the phonons' widths are on average 8.6% of their frequencies. Four-phonon collisions make 20% of the scattering of those that carry the heat.", "Half of the heat is carried by phonons below 48 cm⁻¹, and nine tenths below 115, in a spectrum that reaches 317. Half is carried by free paths of over 6.8 nm, in modes that hold 1.9% of the heat capacity. Half is carried by phonons that are faster than 2.2 km/s, and half by those that live longer than 3.3 ps. These medians follow whichever modes still carry the heat, so more scattering can raise them. Those figures are of the mean over directions. In the worst one, half of the heat is carried by modes that hold 0.13% of the heat capacity, and the carriers' velocities have a median component that way of 1.4 km/s, and their lifetimes a median of 7.8 ps. In the best, those are 1.2%, 1.9 km/s and 3.4 ps.", "By frequency, in steps of 20 cm⁻¹ from zero, the shares of the heat are 10, 30, 26, 16, 5, 3, 3 and 2%, with 5% above 160. By branch, counted from the lowest at each wavevector, the first 6 carry 14, 21, 29, 6, 8 and 2%, and the other 30 together 20%.", "These are the 8 modes with the largest shares of the heat on this mesh of 750 wavevectors, each with its number of equivalent wavevectors, its frequency, speed and lifetime, and their joint share: branch 3 at q = (1/15, 0, 0), ×2, 25 cm⁻¹, 4.3 km/s, 34 ps, 5.1%; branch 3 at q = (1/15, 1/5, 1/5), ×8, 39 cm⁻¹, 4.0 km/s, 5.3 ps, 2.2%; branch 3 at q = (0, 1/5, 0), ×2, 13 cm⁻¹, 2.8 km/s, 44 ps, 2.0%; branch 3 at q = (1/15, 1/5, 0), ×4, 28 cm⁻¹, 4.0 km/s, 9.1 ps, 1.9%; branch 3 at q = (1/15, 0, 1/5), ×4, 38 cm⁻¹, 4.1 km/s, 6.8 ps, 1.8%; branch 2 at q = (1/15, 1/5, 1/5), ×8, 28 cm⁻¹, 2.8 km/s, 6.7 ps, 1.4%; branch 2 at q = (0, 0, 1/5), ×2, 15 cm⁻¹, 2.2 km/s, 29 ps, 1.4%; branch 3 at q = (0, 1/5, 1/5), ×4, 35 cm⁻¹, 4.5 km/s, 3.8 ps, 1.1%. The modes nearest Γ also stand for the longer waves that the mesh misses, so their shares, and those of the lowest frequencies, depend on the mesh. The four-phonon rates are sampled at random, so the lifetime and share of a mode that is scattered mostly that way can be far off.", "It would be 28% higher without four-phonon scattering, the same with one isotope of each element, and 2% lower by relaxation times, which treat every collision as resisting the flow. Tunnelling between modes gives 18% of it, or 0.21 W/(m K), which is left out of the shares of the heat above. Our own correction for the longest sound waves, which phono3py's mesh samples poorly, gives 8% of the conductivity. In grains of 100 nm, whose walls scatter every phonon, it is 1.02 W/(m K), or 89% as much. That includes 0.21 W/(m K) of tunnelling, which was calculated again with the walls' scattering added to the modes' widths. Of the heat in those grains, tunnelling aside, half is carried below 51 cm⁻¹ and nine tenths below 126, and the lowest three branches carry 60%. With tunnelling, the conductivity within such a grain is 1.37 W/(m K) along a, 0.31 along b and 1.37 along c. Tunnelling isn't calculated again for the mean values without four-phonon scattering and with one isotope of each element, but is held at 0.21 W/(m K).", "By the fitted force constants, the lowest optical mode at Γ is 41 cm⁻¹, moving the atoms mostly along c, with 64% of its kinetic energy on Hf and 20% on Se; and the lowest mode of the waves that double the cell, at the zone-boundary point q = (1, 0, 0) ≡ (0, 1, 0), is 26 cm⁻¹, moving the atoms mostly along c, with 73% of its kinetic energy on Hf and 15% on Se. Under 40 cm⁻¹ the fit can be off by tens of cm⁻¹, and can hide a weak instability. A mode can be low because its atoms are heavy, so these shares needn't show which atom is held most loosely.", "At 600 K its phonons are strongly damped. Heat then also shifts their frequencies, which is left out, and can change the value by a third or more.", "A separate calculation of its harmonic spectrum, by frozen waves, found no imaginary mode at its own wavevectors."]}, "run_times": {"this_property": ["Drawing of randomly displaced supercells: 1 s on 4 vCPUs (Intel Xeon).", "r²SCAN single point, 106 runs: from 12 s (36 atoms, 10 k-points) to 1.7 min (60 atoms, 10 k-points) on 16 vCPUs (Intel Xeon), summing to 53 min.", "r²SCAN single point, 16 runs (36 atoms, 2×2×2 k-mesh): 29 to 62 s each on 4 vCPUs (Intel Xeon), summing to 12 min.", "r²SCAN DFPT permittivity and Born charges with their ground state (12 atoms, 144 k-points, 972-point k-mesh for the density and further k-points of its own for the field's response): 5.5 min on 16 vCPUs (Intel Xeon).", "phono3py and FourPhonon, phonon Boltzmann transport with three-phonon scattering and randomly sampled four-phonon processes, after a fit of force constants to given forces (12 atoms, 750 three-phonon q-points): 3.4 min on 16 vCPUs (AMD EPYC).", "Together these used 17 vCPU-hours."]}}